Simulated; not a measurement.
{"material": "amorphous SiO₂/largely crystalline HfO₂ with an oxide layer of 75% Pr and 25% Zr", "family": "dipole layers between amorphous silica and largely crystalline hafnia", "design": {"dopant": "Zr", "codopant": "Pr", "share": 75}, "added_cations_1e14_per_cm2": {"Pr": 5.44, "Zr": 1.81}, "method": "Learned potentials made this structure. NEP89 quenched the two films, and PET-MAD relaxed them, and then, with every mass set to 25 u, melted the middle of the stack at 5000 K, held it at 3200 K for 4.5 ps, cooled it to 1400 K in 9 ps and then to 100 K, and relaxed it. r²SCAN in our DFT code at 500 eV (PAW, Γ point, dipole correction) then relaxed it for up to 12 steps, towards 0.12 eV/Å. Atoms tagged 0 stayed where the potentials put them, and those tagged 2 moved as one body. The undoped stacks' and crystalline oxides' values were calculated beforehand in our DFT code, with the same PAW files. A threshold shift is the vacuum step of a blank, which is the same stack with a layer of HfO₂, less this stack's. The learned potential is poor for open 4f shells, so it melted La in place of Pr, and only the DFT relaxation tells the two apart. There Pr is trivalent, with its 4f electrons held in the core, so their levels are left out of the gap.", "check_against_measurements": "This method missed its check: for six elements, differences between mean shifts were 0.32 V off, where 0.25 was allowed and predicting no change gives 0.44. That supports a large change's direction, and not its size. The other quantities are unchecked. No measured shift was compared for Pr. No measured shift was compared for Zr.", "limits": "There is no silicon channel, gate metal or fixed charge, and the layer was put at the interface by hand. The potentials have no explicit long-range electrostatics. PET-MAD's energies favour large dipoles more than r²SCAN's do, so it probably exaggerates differences between layers. The slab's free faces can set its gap. The melt's height is fixed by an assumed volume for each oxide, which the added thickness mostly repeats.", "note": "This is one small glass. Its step scatters from glass to glass by 0.6 to 1.2 V, depending on the layer, so only the mean of many is a prediction. A state's shares are as our DFT code divides it among the atoms, and another division would give other shares.", "caution": "Some of these results are doubtful; see the notes after them.", "zero_of_the_shifts": "The blank only adds HfO₂ to HfO₂, which should shift nothing, yet its vacuum step lies 0.26 ± 0.05 V from that of the stack with no layer, for an unknown cause. So the zero of these shifts is unsure by about that much, and those from the blank were mostly more negative than the measured ones.", "threshold_shift_of_all_cells_V": {"mean": -0.411, "standard_error": 0.062, "cells": 128, "mean_from_the_stack_with_no_layer": -0.146}, "r2SCAN": {"vacuum_step_hafnia_less_silica_eV": -0.94, "slab_gap_eV": 4.329, "highest_filled_state_shares": {"O": 0.95, "Si": 0.0, "Hf": 0.04, "Pr": 0.01, "Zr": 0.0}, "lowest_empty_state_shares": {"O": 0.44, "Si": 0.0, "Hf": 0.49, "Pr": 0.06, "Zr": 0.0}, "threshold_shift_V": -0.114, "largest_force_left_eV_per_angstrom": 0.09, "dopants": {"Pr": {"effective_coordination_number": 4.59, "oxygen_bond_angstrom": 2.373, "share_of_its_oxygens_on_Si": 0.4, "share_of_its_oxygens_on_Hf": 0.68}, "Zr": {"effective_coordination_number": 4.98, "oxygen_bond_angstrom": 2.081, "share_of_its_oxygens_on_Si": 0.45, "share_of_its_oxygens_on_Hf": 0.55}}, "Si_O_Si_bridges": 39, "oxygens_on_one_Si": 18, "O_O_bonds": 0}, "structure_from_the_learned_potentials": {"cell_angstrom": [10.5, 10.5, 30.0], "elements": "O Si O O O Si Si Si Si O O Si O O Si O O Si O O O Si O O O O O Si Si Si O O O O O Si O Si O Si O O O Si Si O O O Si Si O O Si O Si O O O O O O Si O O Si O O O O O O Si Hf O O Hf O Hf O Hf O O Hf O Hf O O O O O Hf Hf Hf O O Hf O O O Hf O Hf O Hf O O O O Hf Hf Hf Hf O Hf O O O Hf O O O O O Hf O Hf O O O O Hf O O O O Hf O O O O O Hf O O O Pr O O O Pr O Pr O O O Zr O Pr Zr Pr Pr O O O O", "tags": "000101101000011110101101111000110100010111000001100111101000011001010111222211211122221111112221221122221111221112222112212122111112211121222211111111111111111111111", "positions_angstrom": [[9.705, 2.914, 5.568], [5.353, 4.503, 6.979], [2.316, 9.972, 6.093], [6.315, 3.808, 10.91], [0.91, 6.389, 7.909], [8.252, 3.785, 13.618], [4.414, 9.875, 12.041], [0.956, 6.766, 6.31], [1.477, 5.283, 15.994], [6.154, 0.969, 8.175], [7.594, 1.298, 6.006], [10.492, 2.656, 8.719], [0.578, 3.699, 7.623], [3.279, 0.275, 12.773], [5.991, 2.217, 11.017], [1.687, 7.425, 10.168], [1.734, 9.991, 10.637], [9.18, 1.547, 6.345], [4.903, 10.103, 10.465], [6.654, 5.392, 6.6], [8.663, 7.228, 11.098], [4.452, 8.685, 16.426], [1.204, 1.643, 9.096], [9.744, 0.178, 10.097], [5.79, 9.643, 12.88], [7.236, 1.138, 10.724], [6.359, 6.415, 10.221], [7.882, 5.614, 7.605], [3.874, 9.891, 6.63], [2.011, 6.292, 9.094], [7.757, 5.294, 13.2], [7.155, 3.208, 14.698], [5.508, 2.968, 6.462], [1.869, 4.587, 14.517], [10.183, 0.298, 5.995], [0.75, 9.684, 6.558], [4.953, 0.424, 5.927], [7.685, 7.474, 9.875], [9.308, 1.839, 7.943], [0.812, 4.3, 11.002], [8.591, 10.041, 12.26], [5.638, 1.936, 12.576], [0.666, 5.363, 5.486], [6.073, 1.426, 6.609], [3.725, 6.947, 6.792], [9.153, 5.271, 6.761], [5.13, 4.514, 8.6], [1.954, 4.868, 9.923], [0.795, 3.529, 13.845], [10.303, 4.247, 6.302], [4.221, 5.457, 6.334], [10.22, 3.472, 10.093], [0.76, 0.113, 9.494], [0.19, 9.244, 14.772], [6.321, 4.842, 9.68], [3.804, 10.355, 8.194], [8.477, 2.401, 12.788], [2.442, 7.147, 5.856], [4.506, 8.368, 6.555], [0.769, 9.697, 8.192], [0.193, 8.203, 6.093], [2.094, 8.473, 11.273], [3.647, 8.38, 11.8], [7.91, 7.113, 8.256], [4.909, 0.551, 9.144], [5.41, 7.683, 15.495], [7.689, 4.542, 8.826], [4.776, 1.986, 9.953], [3.37, 6.848, 8.388], [1.088, 8.38, 12.503], [7.511, 9.125, 9.86], [8.261, 10.327, 10.68], [0.888, 6.624, 24.075], [0.88, 2.621, 22.507], [0.888, 5.147, 22.691], [4.386, 1.37, 24.087], [8.191, 9.928, 19.03], [2.925, 5.278, 18.744], [2.638, 5.473, 24.507], [0.555, 2.081, 16.864], [7.719, 0.142, 15.071], [6.163, 9.043, 20.808], [6.136, 4.033, 22.981], [6.138, 0.221, 24.514], [0.884, 1.366, 24.087], [7.884, 10.4, 22.693], [8.196, 8.356, 16.761], [9.859, 9.034, 20.856], [2.73, 4.221, 20.918], [2.83, 8.584, 16.245], [7.85, 4.986, 20.137], [4.327, 8.537, 19.969], [7.886, 6.622, 24.078], [4.383, 7.87, 22.5], [0.886, 10.402, 22.686], [0.877, 8.486, 16.444], [2.635, 2.663, 24.462], [7.881, 2.623, 22.502], [5.073, 8.107, 17.88], [0.64, 7.312, 20.371], [6.139, 7.913, 24.455], [7.885, 1.371, 24.086], [4.387, 10.398, 22.698], [2.636, 4.031, 22.986], [9.497, 3.884, 20.88], [7.118, 6.741, 19.176], [9.038, 2.06, 16.593], [7.035, 5.226, 16.61], [6.136, 9.284, 22.983], [9.635, 9.287, 22.972], [6.755, 7.077, 17.112], [7.211, 3.148, 16.737], [0.537, 6.587, 15.721], [4.387, 6.617, 24.082], [2.63, 7.916, 24.452], [9.628, 2.667, 24.463], [7.882, 7.872, 22.492], [0.912, 3.344, 20.382], [3.797, 6.666, 19.703], [9.637, 5.478, 24.505], [4.385, 5.146, 22.692], [0.24, 2.169, 18.939], [9.636, 7.918, 24.442], [4.209, 2.801, 20.44], [4.383, 2.619, 22.502], [2.635, 9.284, 22.978], [2.487, 8.869, 20.84], [0.824, 4.064, 16.838], [3.696, 10.044, 18.829], [0.016, 10.395, 17.176], [8.404, 10.437, 16.942], [9.637, 0.223, 24.503], [6.136, 5.471, 24.506], [7.812, 3.662, 18.712], [2.797, 5.73, 16.81], [8.017, 8.333, 20.237], [2.632, 0.221, 24.506], [1.055, 5.35, 19.546], [7.886, 5.15, 22.69], [0.888, 7.872, 22.489], [6.133, 2.664, 24.456], [9.634, 4.035, 22.986], [4.844, 10.247, 16.279], [3.976, 3.616, 18.643], [2.468, 1.412, 17.284], [1.455, 10.496, 19.344], [2.446, 1.8, 20.408], [1.25, 3.245, 12.267], [0.973, 2.126, 14.668], [0.899, 0.14, 13.187], [6.905, 1.236, 17.649], [9.783, 6.95, 13.113], [6.189, 4.0, 20.858], [5.344, 1.398, 19.66], [0.267, 5.528, 11.825], [4.489, 1.164, 17.644], [5.196, 2.695, 16.367], [7.59, 1.563, 19.947], [7.274, 0.71, 13.322], [5.827, 6.745, 13.188], [4.381, 3.127, 14.289], [9.268, 6.589, 20.41], [9.819, 4.168, 14.112], [4.643, 5.089, 13.513], [0.874, 8.104, 18.577]]}, "structure_after_r2SCAN": {"cell_angstrom": [10.5, 10.5, 30.0], "elements": "O Si O O O Si Si Si Si O O Si O O Si O O Si O O O Si O O O O O Si Si Si O O O O O Si O Si O Si O O O Si Si O O O Si Si O O Si O Si O O O O O O Si O O Si O O O O O O Si Hf O O Hf O Hf O Hf O O Hf O Hf O O O O O Hf Hf Hf O O Hf O O O Hf O Hf O Hf O O O O Hf Hf Hf Hf O Hf O O O Hf O O O O O Hf O Hf O O O O Hf O O O O Hf O O O O O Hf O O O Pr O O O Pr O Pr O O O Zr O Pr Zr Pr Pr O O O O", "tags": "000101101000011110101101111000110100010111000001100111101000011001010111222211211122221111112221221122221111221112222112212122111112211121222211111111111111111111111", "positions_angstrom": [[9.705, 2.914, 5.568], [5.353, 4.503, 6.979], [2.316, 9.972, 6.093], [6.284, 3.833, 10.898], [0.91, 6.389, 7.909], [8.068, 3.914, 13.502], [4.334, 9.918, 12.034], [0.956, 6.766, 6.31], [1.231, 5.338, 15.863], [6.154, 0.969, 8.175], [7.594, 1.298, 6.006], [10.492, 2.656, 8.719], [0.578, 3.699, 7.623], [3.175, 0.294, 12.744], [5.939, 2.251, 10.953], [1.679, 7.429, 10.158], [1.655, 9.985, 10.656], [9.18, 1.547, 6.345], [4.853, 10.134, 10.473], [6.654, 5.392, 6.6], [8.667, 7.314, 11.057], [4.148, 8.771, 16.266], [1.204, 1.643, 9.096], [9.702, 0.212, 10.05], [5.716, 9.661, 12.847], [7.176, 1.163, 10.668], [6.355, 6.445, 10.202], [7.882, 5.614, 7.605], [3.874, 9.891, 6.63], [2.011, 6.292, 9.094], [7.639, 5.454, 13.124], [6.916, 3.366, 14.543], [5.508, 2.968, 6.462], [1.696, 4.57, 14.446], [10.183, 0.298, 5.995], [0.75, 9.684, 6.558], [4.953, 0.424, 5.927], [7.672, 7.513, 9.853], [9.308, 1.839, 7.943], [0.775, 4.324, 10.97], [8.552, 10.127, 12.215], [5.502, 1.936, 12.482], [0.666, 5.363, 5.486], [6.073, 1.426, 6.609], [3.725, 6.947, 6.792], [9.153, 5.271, 6.761], [5.13, 4.514, 8.6], [1.944, 4.866, 9.91], [0.608, 3.545, 13.743], [10.303, 4.247, 6.302], [4.221, 5.457, 6.334], [10.181, 3.492, 10.063], [0.73, 0.12, 9.485], [-0.143, 9.226, 14.623], [6.319, 4.866, 9.674], [3.804, 10.355, 8.194], [8.283, 2.526, 12.678], [2.442, 7.147, 5.856], [4.506, 8.368, 6.555], [0.769, 9.697, 8.192], [0.193, 8.203, 6.093], [2.053, 8.465, 11.281], [3.616, 8.4, 11.785], [7.91, 7.113, 8.256], [4.909, 0.551, 9.144], [5.131, 7.778, 15.347], [7.689, 4.542, 8.826], [4.732, 2.013, 9.887], [3.37, 6.848, 8.388], [1.07, 8.366, 12.52], [7.458, 9.162, 9.822], [8.219, 10.365, 10.631], [0.558, 6.808, 23.864], [0.55, 2.805, 22.296], [0.558, 5.331, 22.48], [4.056, 1.554, 23.876], [7.892, 10.115, 18.91], [2.602, 5.426, 18.625], [2.308, 5.657, 24.296], [0.25, 2.168, 16.724], [7.474, 0.196, 14.977], [5.845, 9.21, 20.609], [5.806, 4.217, 22.77], [5.808, 0.405, 24.303], [0.554, 1.55, 23.876], [7.554, 10.584, 22.482], [7.899, 8.463, 16.708], [9.552, 9.187, 20.65], [2.402, 4.384, 20.701], [2.531, 8.674, 16.041], [7.53, 5.13, 19.943], [4.003, 8.702, 19.799], [7.557, 6.806, 23.867], [4.053, 8.054, 22.289], [0.556, 10.586, 22.475], [0.587, 8.525, 16.293], [2.305, 2.847, 24.25], [7.551, 2.807, 22.29], [4.734, 8.187, 17.728], [0.325, 7.451, 20.192], [5.809, 8.097, 24.244], [7.556, 1.555, 23.874], [4.057, 10.582, 22.487], [2.306, 4.215, 22.774], [9.171, 4.032, 20.684], [6.765, 6.864, 19.033], [8.751, 2.172, 16.402], [6.769, 5.348, 16.471], [5.806, 9.468, 22.772], [9.305, 9.471, 22.76], [6.446, 7.177, 16.975], [6.924, 3.257, 16.579], [0.271, 6.617, 15.518], [4.057, 6.801, 23.871], [2.3, 8.099, 24.241], [9.299, 2.851, 24.252], [7.552, 8.056, 22.282], [0.572, 3.472, 20.172], [3.371, 6.859, 19.591], [9.307, 5.662, 24.294], [4.056, 5.33, 22.481], [-0.13, 2.236, 18.789], [9.307, 8.102, 24.231], [3.887, 2.954, 20.228], [4.053, 2.803, 22.291], [2.305, 9.468, 22.766], [2.155, 9.066, 20.653], [0.556, 4.15, 16.73], [3.394, 10.171, 18.63], [-0.245, 10.491, 17.003], [8.136, 10.553, 16.852], [9.308, 0.407, 24.292], [5.806, 5.655, 24.295], [7.511, 3.776, 18.545], [2.498, 5.883, 16.689], [7.698, 8.474, 20.054], [2.302, 0.405, 24.295], [0.699, 5.485, 19.36], [7.556, 5.334, 22.479], [0.558, 8.056, 22.278], [5.803, 2.848, 24.245], [9.304, 4.219, 22.775], [4.555, 10.328, 16.116], [3.728, 3.826, 18.462], [2.179, 1.542, 17.13], [1.164, 10.627, 19.128], [2.122, 1.972, 20.198], [1.166, 3.225, 12.21], [0.696, 2.125, 14.548], [0.778, 0.139, 13.109], [6.619, 1.358, 17.487], [9.72, 6.978, 13.104], [5.864, 4.149, 20.657], [5.01, 1.538, 19.473], [0.249, 5.539, 11.806], [4.207, 1.275, 17.448], [4.92, 2.811, 16.187], [7.259, 1.727, 19.791], [7.166, 0.775, 13.224], [5.685, 6.901, 13.082], [4.226, 3.245, 14.05], [8.948, 6.743, 20.216], [9.651, 4.235, 14.0], [4.428, 5.223, 13.262], [0.577, 8.223, 18.391]]}, "notes_on_the_results": {"known_limit": "Where our DFT code holds a lanthanide's 4f shell in the core, it uses pslibrary's PAW files with an added f projector. That projector was set by agreement with VASP, so a repeat in VASP isn't wholly independent. "}, "run_times": ["melt and quench of 2 cells with the learned potential PET-MAD, 64 runs (165 atoms): 2,134 to 5,197 s each on 4 vCPUs (AMD EPYC, Intel Xeon).", "r²SCAN relaxation in our DFT code, 128 runs (165 atoms): 143 to 984 s each on 16 vCPUs (AMD EPYC, Intel Xeon).", "HSE06 single point in our DFT code, 4 runs (165 atoms): 661 to 1,002 s each on 16 vCPUs (AMD EPYC, Intel Xeon)."]}